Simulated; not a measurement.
{"formula": "Ca3SbAs", "space_group": "Pmmn", "property": "electric field gradients and quadrupole couplings", "method": {"name": "r²SCAN+rVV10", "program": "dft", "known_error": "In our tests on 74 crystals, 83 quadrupole couplings of various elements lay typically 10% from the measured ones, and within 25% four times in five, though small ones can be far off."}, "notes": ["The gradients are for atoms at rest. Vzz is the tensor's principal value of largest size. A coupling is the size of eQVzz/h, for the isotope's tabulated quadrupole moment Q (Stone, IAEA, INDC(NDS)-0833, 2021). A site's number counts its element's sites in the structure's order.", "Spin–orbit coupling is left out, which can move the gradients at and beside Sb. In our tests it moved some heavy elements' by next to nothing, and Bi's in Bi₂Se₃ by over half.", "The remaining notes are on the crystal's structure and ground state.", "Without spin–orbit coupling, a narrow gap in r²SCAN+rVV10 of a compound of Sb, Te, Hg or Tl can be too wide as well as too narrow."], "caution": "Some of these results are doubtful; see the notes after them.", "values": {"sites": {"Ca1": {"Vzz_1e21_V_per_m2": -2.92, "asymmetry": 0.97, "isotope": "43Ca", "quadrupole_coupling_size_MHz": 2.88, "highest_NQR_line_MHz": 0.555}, "Ca2": {"Vzz_1e21_V_per_m2": 1.92, "asymmetry": 0.45, "isotope": "43Ca", "quadrupole_coupling_size_MHz": 1.9, "highest_NQR_line_MHz": 0.398}, "Sb": {"Vzz_1e21_V_per_m2": -9.46, "asymmetry": 0.36, "isotope": "121Sb", "quadrupole_coupling_size_MHz": 124, "highest_NQR_line_MHz": 36.4}, "As": {"Vzz_1e21_V_per_m2": -2.76, "asymmetry": 0.63, "Vzz_axis": "along b", "isotope": "75As", "quadrupole_coupling_size_MHz": 20.8, "highest_NQR_line_MHz": 11.1}}}, "structure": {"origin_choice": 2, "cell": {"a": 4.525, "b": 7.194, "c": 9.097}, "sites": [["Ca", "2a", 0.25, 0.25, 0.0707], ["Ca", "4e", 0.25, 0.0124, 0.6632], ["Sb", "2b", 0.25, 0.75, 0.1505], ["As", "2a", 0.25, 0.25, 0.3941]], "relaxed_in": "r²SCAN+rVV10", "starting_structure": "a calculated one from the Alexandria database"}, "ground_state": {"method": "r²SCAN+rVV10", "program": "dft", "energy_above_hull_meV_per_atom": 6, "magnetic_order": "none"}, "notes_on_the_results": {"notes": ["By Löwdin's projections, As's p orbital along the axis of Vzz holds 1.46 electrons, and the two across it 1.44 each on average. These counts move charge from anions to cations, so they compare only between sites with like neighbours, and to about 0.03 electron. In our tests an imbalance of under 0.2 electron followed the gradient poorly.", "Where the asymmetry is near 1, Vzz's sign and axis say little."]}, "run_times": {"this_property": ["r²SCAN+rVV10 single point with electric field gradients (10 atoms, 120 k-points): 18 s on 4 vCPUs (AMD EPYC).", "r²SCAN+rVV10 single point (10 atoms, 120 k-points): 23 s on 4 vCPUs (AMD EPYC).", "Together these used 2.7 vCPU-minutes."]}}